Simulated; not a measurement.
{"formula": "C4H6N6O6", "space_group": "P-1", "property": "band gap", "method": {"name": "HSE06, without phonons or spin–orbit coupling, but for the values that name the coupling", "program": "dft", "known_error": ""}, "notes": ["Coordinates of k are in the reciprocal axes of the conventional cell."], "values": {"band_gap_eV": 3.11, "gap_type": "direct", "valence_top_at": "zone-boundary point k = (−0.5, 0.5, 0.5)", "conduction_bottom_at": "zone-boundary point k = (−0.5, 0.5, 0.5)", "least_direct_gap_eV": 3.11, "band_gap_with_spin_orbit_eV": 3.11}, "structure": {"cell": {"a": 4.903, "b": 9.23, "c": 9.316, "alpha": 99.86, "beta": 99.1, "gamma": 99.57}, "sites": [["C", "2i", 0.0119, 0.0739, 0.4911], ["C", "2i", 0.0184, 0.4264, 0.9962], ["C", "2i", 0.1483, 0.6278, 0.9077], ["C", "2i", 0.1622, 0.8672, 0.4175], ["H", "2i", 0.2561, 0.1974, 0.3627], ["H", "2i", 0.2714, 0.3013, 0.8738], ["H", "2i", 0.2411, 0.0536, 0.8967], ["H", "2i", 0.2504, 0.4523, 0.4013], ["H", "2i", 0.4614, 0.0895, 0.7978], ["H", "2i", 0.4631, 0.4159, 0.2985], ["O", "2i", 0.0609, 0.8616, 0.9344], ["O", "2i", 0.1004, 0.6323, 0.4595], ["O", "2i", 0.3219, 0.3712, 0.3487], ["O", "2i", 0.337, 0.7999, 0.7833], ["O", "2i", 0.3584, 0.1352, 0.8682], ["O", "2i", 0.3958, 0.6926, 0.3178], ["N", "2i", 0.1868, 0.7718, 0.8719], ["N", "2i", 0.1878, 0.0956, 0.3948], ["N", "2i", 0.1948, 0.4002, 0.9005], ["N", "2i", 0.2249, 0.7219, 0.3959], ["N", "2i", 0.2749, 0.5223, 0.8468], ["N", "2i", 0.2802, 0.971, 0.35]], "relaxed_in": "r²SCAN+rVV10", "starting_structure": "a measured one from the Crystallography Open Database"}, "ground_state": {"method": "r²SCAN+rVV10", "program": "dft", "energy_above_hull_meV_per_atom": 493, "band_gap_eV": 2.29, "magnetic_order": "none"}, "notes_on_the_results": {"notes": ["Spin–orbit coupling doesn't change the gap in r²SCAN on this structure, and so is taken not to change HSE06's.", "The remaining notes are on the crystal's structure and ground state.", "Its volume ends 10% smaller than in the measured structure from which it began. The calculation leaves out thermal and zero-point expansion."]}, "run_times": {"this_property": ["HSE06 single point with band energies (44 atoms, 24 k-points, bands at 4 k-points): 21 s on 16 vCPUs (AMD EPYC).", "r²SCAN single point, 2 runs (44 atoms): 6 s (24 k-points) and 14 s (108 k-points) on 16 vCPUs (AMD EPYC).", "r²SCAN single point with band energies, 3 runs (44 atoms, 24 k-points): from 9 s (bands at 24 k-points) to 22 s (bands at 101 k-points) on 16 vCPUs (AMD EPYC), summing to 41 s.", "r²SCAN+SOC single point with band energies (44 atoms, 24 k-points, with a search for the band edges over many further k-points): 18 s on 16 vCPUs (AMD EPYC).", "Together these used 27 vCPU-minutes.", "Of these, the runs added for a study of the band edges with spin–orbit coupling (methods run: r²SCAN, r²SCAN+SOC) used 21 vCPU-minutes.", "A calculation may also rest on runs that weren't added for it."]}}